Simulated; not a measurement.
{"formula": "Rb2Nd2HfS6", "space_group": "C2/m", "property": "band gap", "method": {"name": "HSE06, without phonons or spin–orbit coupling, but for the values that name the coupling", "program": "our DFT code", "known_error": "In our tests on six semiconductors with 4f electrons in the core, HSE06's gap was narrower than the measured one, mostly an edge of absorption, by 0.35 eV on average and by up to 0.6."}, "notes": ["Real 4f levels can lie within the gap, and absorb light below it.", "Coordinates of k are in the reciprocal axes of the conventional cell.", "The remaining notes are on the crystal's structure and ground state.", "Nd is calculated as trivalent, with its 4f electrons held in the core, so their moment and levels are left out. Its PAW file is pslibrary's, regenerated with an added f projector that was set by agreement with VASP.", "The ground state's values with spin–orbit coupling are our DFT code's without it, plus the changes that VASP finds in r²SCAN, since our DFT code can't add it with our PAW files that hold 4f electrons in the core."], "structure": {"cell": {"a": 6.99, "b": 11.958, "c": 8.098, "beta": 107.28}, "sites": [["Rb", "4g", 0, 0.1724, 0], ["Nd", "4h", 0, 0.3338, 0.5], ["Hf", "2c", 0, 0, 0.5], ["S", "4i", 0.2371, 0, 0.3106], ["S", "8j", 0.2189, 0.1532, 0.6907]], "relaxed_in": "r²SCAN+rVV10", "starting_structure": "a calculated one from the Alexandria database"}, "values": {"band_gap_eV": 2.97, "gap_type": "indirect", "valence_top_at": "Γ", "conduction_bottom_at": "zone-boundary point k = (0, 1, 0)", "least_direct_gap_eV": 3.15, "least_direct_gap_at": "zone-boundary point k = (0, 1, 0)", "band_gap_with_spin_orbit_eV": 2.91, "least_direct_gap_with_spin_orbit_eV": 3.14}, "ground_state": {"method": "r²SCAN+rVV10", "program": "our DFT code", "energy_above_hull_meV_per_atom": 28, "band_gap_eV": 2.38, "band_gap_with_spin_orbit_eV": 2.32, "magnetic_order_without_4f_moments": "none"}, "notes_on_the_results": {"notes": ["The gap with spin–orbit coupling is HSE06's, less the 0.06 eV that the coupling takes from the gap in VASP's r²SCAN on this structure. That is only an estimate. The least direct gap with it is estimated in the same way. The coupling can't be added in our DFT code, since our PAW files with 4f electrons in the core are only scalar-relativistic."]}, "run_times": {"this_property": ["Our DFT code, HSE06 single point with band energies (11 atoms, 30 k-points, bands at 6 k-points): 3.6 min on 16 vCPUs (Intel Xeon)."]}}